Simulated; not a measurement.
{"formula": "ZnGa2O4", "space_group": "Fd-3m", "property": "core-level shift in X-ray photoemission", "of": {"line": "Ga 2p", "reference": "gallium, in space group 64"}, "method": {"name": "r²SCAN without spin–orbit coupling, with a core electron taken out of one atom in a supercell of 56 atoms, and the valence electrons relaxed (ΔSCF). Our own script subtracts the reference crystal's result", "program": "VASP 6.6.1, with our DFT code and pydefect 0.10.1 for a charged supercell's images", "known_error": "In our tests on 16 lines of oxides with a gap, 11 shifts were 0.4 to 1.5 eV above the measured ones, by 1.1 on average, and the others, which were Ti's and those of the narrow-gap Bi₂O₂Se, were up to 0.8 below them."}, "notes": ["The hole leaves the supercell charged. The screening part includes a correction of +0.64 eV for its periodic images, with the electrons' permittivity of 3.8 that our DFT code gives in r²SCAN.", "Counted from the valence band's top, as the known error's measurements of such crystals are too, a shift tells as much of that top as of the atom's charge. Counted from the Fermi level, as most spectra are, the line would lie higher by up to that top's real distance from the conduction band. The top is r²SCAN's, whose error differs between kinds of state, so a small shift between two crystals with unlike tops may be the functional's.", "A positive shift is a higher binding energy than the reference's. The initial-state part is from the level's depth in the ground state, and the screening part is positive where the hole is screened less well than in the reference. Satellites, vibrations and surfaces are left out.", "The level's depth is from the crystal's own cell, and the screening part from two runs of the supercell with the same settings, with the hole and without. There the hole's atom is a species of its own, and the others may have softer PAW files.", "The reference was calculated at its measured structure.", "The remaining notes are on the crystal's structure and ground state.", "The gap in r²SCAN is typically 20 to 30% too narrow, by our tests."], "caution": "The crystal's structure or ground state is in some doubt; see the notes after the results.", "structure": {"origin_choice": 2, "cell": {"a": 8.328}, "sites": [["Zn", "8a", 0.125, 0.125, 0.125], ["Ga", "16d", 0.5, 0.5, 0.5], ["O", "32e", 0.2616, 0.2616, 0.2616]], "relaxed_in": "r²SCAN", "starting_structure": "a calculated one from the Materials Project"}, "values": {"binding_energy_from_the_valence_band_top_eV": 1115.1, "binding_energy_shift_eV": -1.3, "initial_state_part_eV": -3.47, "screening_part_eV": 2.18, "counted_from": "the valence band's top", "reference_counted_from": "the Fermi level"}, "ground_state": {"method": "r²SCAN", "program": "our DFT code", "energy_above_hull_meV_per_atom": 0, "magnetic_order": "none"}, "notes_on_the_results": {"notes": ["The remaining notes are on the crystal's structure and ground state.", "Learned potentials relaxed some other structures of this formula and put them higher, and DFT didn't calculate them, so one may still be lower."]}, "run_times": {"this_property": ["Our DFT code, r²SCAN DFPT permittivity and Born charges with their ground state (14 atoms, 4×4×4 k-mesh, 4×4×4 k-mesh for the density and further k-points of its own for the field's response): 11 s on 4 vCPUs (AMD EPYC).", "pydefect, image-charge correction: 2 s on 4 vCPUs (AMD EPYC).", "Its runs, timed or not, include those on its reference."]}}